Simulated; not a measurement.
{"formula": "AgMgPO4", "space_group": "P-1", "property": "spin–orbit splittings at the band edges", "method": {"name": "r²SCAN with spin–orbit coupling", "program": "dft", "known_error": "In our tests on 11 semiconductors with no atom heavier than tellurium, r²SCAN's split-off energies were typically 5% under the measured ones (in Carrier and Wei, arXiv:cond-mat/0403409), while its gaps are usually too narrow, and its spin splittings have had only one test against measurement (Sakano et al., arXiv:1205.3005)."}, "notes": ["The bands, and so the gap, were made self-consistent with spin–orbit coupling, with no atom moved.", "The crystal has an inversion, which with time reversal keeps every level twofold, so no band's spins are split.", "Coordinates of k are in the reciprocal axes of the conventional cell.", "The remaining notes are on the crystal's structure and ground state.", "r²SCAN puts Cu's and Ag's filled d levels too high, so such a compound's gap is typically 0.8 to 1.5 eV too narrow, and can close."], "values": {"r²SCAN_gap_without_the_coupling_eV": 2.37, "r²SCAN_gap_with_the_coupling_eV": 2.35, "valence_top_at": "zone-boundary point k = (0, 0.5, 0.5)", "conduction_bottom_at": "Γ", "valence_spin_splitting_meV": 0, "valence_spin_splitting_coefficient_α_eV_Å": 0, "conduction_spin_splitting_meV": 0, "conduction_spin_splitting_coefficient_α_eV_Å": 0}, "structure": {"cell": {"a": 5.615, "b": 6.528, "c": 9.514, "alpha": 74.58, "beta": 79.01, "gamma": 77.59}, "sites": [["Ag", "2i", 0.1995, 0.4609, 0.2682], ["Ag", "2i", 0.3016, 0.6166, 0.629], ["Mg", "2i", 0.2134, 0.8326, 0.9332], ["Mg", "2i", 0.3277, 0.9271, 0.2878], ["P", "2i", 0.1828, 0.1402, 0.5943], ["P", "2i", 0.3256, 0.2844, 0.9702], ["O", "2i", 0.0814, 0.7263, 0.3883], ["O", "2i", 0.1389, 0.1563, 0.9501], ["O", "2i", 0.1788, 0.9264, 0.7145], ["O", "2i", 0.2397, 0.5253, 0.925], ["O", "2i", 0.2465, 0.0995, 0.4403], ["O", "2i", 0.3741, 0.2605, 0.6206], ["O", "2i", 0.3757, 0.2094, 0.1345], ["O", "2i", 0.4151, 0.7788, 0.1152]], "relaxed_in": "r²SCAN", "starting_structure": "a guess, made by putting other elements into another crystal's structure, and relaxing or resizing it with learned potentials"}, "ground_state": {"method": "r²SCAN", "program": "dft", "energy_above_hull_meV_per_atom": 0, "magnetic_order": "none"}, "notes_on_the_results": {"notes": ["Without the coupling, neither edge is a threefold level that lies clear of the other bands, so no split-off energy is given."]}, "run_times": {"this_property": ["r²SCAN+SOC single point with band energies (28 atoms, 32 k-points, with a search for the band edges over many further k-points): 27 s on 16 vCPUs (AMD EPYC)."]}}